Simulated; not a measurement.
{"material": "amorphous La₆₃Al₁₉Hf₉Y₉ oxynitride with 32% N", "family": "amorphous high-κ oxides", "design": {"base": "La", "second": "Al", "second_percent": 19, "third": "Y", "third_percent": 9, "fourth": "Hf", "fourth_percent": 9, "nitrogen": 32}, "nominal_atomic_percent": {"Al": 8.15, "Hf": 3.86, "La": 27.02, "N": 18.28, "O": 38.84, "Y": 3.86}, "method": "One cell of this glass, which learned potentials quenched from the melt and DFT then relaxed. One cell's values scatter about the glass's. Springs kept the hot anions from pairing. So fast a quench leaves more disorder than a real glass has, and the composition may really crystallise or unmix. VASP then calculated the cells in r²SCAN+rVV10 at one k-point, without spin. A learned potential proposes how the ions follow a strain or a field, and directions in which it slides are pinned. That can leave one cell's modulus a fifth too high. The moduli are Voigt's averages, an upper bound. Neighbours are counted within 1.32 times the cation's usual distance to its three nearest anions, and their means are over the cations. The mean bond length averages each kind of bond's median. The formation energy is from the elements' crystals and molecules, with no correction. The electrons' responses are plain r²SCAN's. The spectrum is of independent electrons on a finer mesh, with the empty bands raised by HSE06's shift. Tauc's line is fitted where α is 30,000 to 200,000 per cm, and no gap is given where it ends well below the cells' lowest transitions. The index is at 633 nm, from ε∞ in a finite field, with that spectrum's dispersion.", "check_against_measurements": {"summary": "Against measurements on dense films and bulk glasses of oxides and oxynitrides, this method's mean error, and its root-mean-square error in a change, were: density 1% low and 5% (45 cases); Young's modulus 18% low and 21% (29 cases); index 1% high and 3% (34 cases); dielectric constant κ 3% low and 37% (76 cases); Tauc gap 13% low and 23% (31 cases, and 1 with no value). Over amorphous materials of all sorts, they were 1% high and 2% for 50 bond lengths, and 1% high and 13% for 53 coordination numbers. No formation energy or thermal conductivity was compared.", "properties": {"density": {"bar": "met", "least_change_taken_as_resolved": "12%"}, "Young's modulus": {"bar": "missed, with an error in a change of 21% (23% among films), against a bar of 11% and 64% for predicting no change", "least_change_taken_as_resolved": "26%"}, "refractive index": {"bar": "missed, with an error in a change of 4.1% among films, against a bar of 3.5% and 19% for predicting no change", "least_change_taken_as_resolved": "7%"}, "dielectric constant κ": {"bar": "missed, with an error in a change of 37% (45% among films), against a bar of 15% and 90% for predicting no change", "least_change_taken_as_resolved": "57%"}, "Tauc gap": {"bar": "missed, with an error in a change of 23%, against a bar of 9% and 39% for predicting no change", "least_change_taken_as_resolved": "26%"}, "mean bond length": {"bar": "missed, with an error in a change of 2.7% among films, against a bar of 2% and 22% for predicting no change", "least_change_taken_as_resolved": "4%"}, "mean coordination number": {"bar": "missed, with an error in a change of 13% (15% among films), against a bar of 10% and 69% for predicting no change", "least_change_taken_as_resolved": "17%"}}}, "known_limit": "In the comparison with measurements, five of nine films with much La or Zr had a calculated κ of 1.6 to 1.8 times the measured one, though two of LaLuO₃ had a third too little. So a rise in κ that comes from adding either may not be real.", "atoms_in_the_cell": {"Al": 8, "Hf": 4, "La": 27, "N": 18, "O": 38, "Y": 3}, "density_g_per_cm3": 5.937, "youngs_modulus_gpa": 79.271, "mean_coordination": 5.548, "mean_bond_length_angstrom": 2.353, "formation_energy_ev_per_atom": -2.873, "static_dielectric_constant": 21.353, "refractive_index": 2.219, "tauc_gap_ev": 3.292, "bulk_modulus_gpa": 79.518, "shear_modulus_gpa": 29.715, "electronic_dielectric_constant": 4.661, "hse06_gap_between_levels_at_gamma_ev": 3.16, "failures": [], "structure_from_the_learned_potential": {"cubic_cell_side_angstrom": 11.767, "positions_angstrom": {"Al": [[4.879, 2.295, 10.962], [11.067, 9.047, 0.17], [5.839, 7.272, 0.745], [7.305, 8.083, 7.81], [7.333, 0.372, 11.399], [3.781, 0.095, 11.561], [11.225, 5.601, 4.457], [7.691, 5.603, 5.781]], "Hf": [[0.124, 8.578, 2.953], [1.592, 11.323, 2.502], [10.263, 2.211, 9.607], [0.103, 5.881, 1.215]], "La": [[8.989, 7.078, 11.272], [8.324, 9.464, 2.219], [7.021, 4.862, 9.438], [5.329, 4.05, 2.46], [2.037, 9.832, 5.767], [9.941, 3.975, 6.864], [7.421, 1.522, 8.058], [0.31, 0.883, 7.031], [3.569, 1.504, 4.775], [5.958, 10.355, 5.978], [11.602, 2.486, 3.754], [7.836, 2.111, 4.338], [2.845, 8.806, 0.901], [5.1, 7.811, 3.702], [5.782, 9.425, 10.203], [0.561, 6.313, 9.81], [10.371, 0.308, 0.962], [3.692, 5.51, 10.765], [10.785, 7.779, 6.711], [8.648, 5.981, 2.967], [1.543, 9.65, 9.466], [9.626, 10.913, 5.503], [4.991, 4.01, 6.553], [3.68, 0.98, 8.233], [9.199, 3.506, 0.725], [1.652, 2.653, 0.178], [9.493, 10.155, 9.183]], "N": [[3.354, 11.506, 1.579], [11.263, 8.427, 10.18], [5.63, 8.835, 7.975], [2.486, 2.321, 6.758], [7.482, 3.769, 6.108], [10.993, 4.829, 2.741], [5.571, 0.721, 11.687], [11.331, 10.089, 6.711], [8.805, 3.435, 8.934], [9.962, 0.597, 8.489], [10.509, 7.674, 1.418], [3.176, 1.553, 10.576], [3.426, 5.291, 8.17], [9.495, 5.887, 5.245], [1.562, 4.994, 11.705], [6.408, 9.802, 3.678], [1.881, 9.517, 3.434], [0.48, 10.149, 1.07]], "O": [[7.243, 6.366, 7.343], [2.617, 7.648, 10.495], [7.69, 11.432, 1.261], [3.979, 8.214, 5.58], [1.372, 0.506, 4.425], [8.677, 1.521, 11.241], [10.597, 5.433, 11.41], [4.196, 3.836, 4.435], [1.915, 11.321, 7.985], [5.718, 2.917, 9.499], [7.679, 3.936, 2.597], [9.542, 9.971, 11.705], [7.454, 7.388, 1.432], [0.63, 1.304, 1.894], [5.726, 1.553, 3.362], [7.832, 5.02, 11.52], [5.746, 6.913, 10.804], [10.244, 1.782, 5.497], [6.704, 6.23, 4.422], [8.492, 9.073, 6.884], [1.385, 7.264, 1.9], [3.901, 11.292, 5.922], [4.759, 6.293, 1.705], [11.182, 2.207, 11.428], [3.568, 10.344, 10.655], [0.035, 7.292, 4.57], [5.356, 1.791, 6.799], [11.748, 2.935, 8.385], [0.291, 4.341, 5.376], [11.456, 5.768, 7.775], [9.653, 1.82, 2.593], [5.245, 8.936, 0.99], [1.803, 8.238, 7.678], [8.005, 8.187, 9.449], [10.28, 9.864, 3.478], [7.374, 11.23, 9.834], [7.641, 0.302, 6.057], [4.491, 3.611, 0.311]], "Y": [[5.595, 11.505, 2.171], [1.552, 4.229, 7.265], [3.813, 7.462, 7.6]]}}, "structure_relaxed_by_dft": {"cubic_cell_side_angstrom": 11.754, "positions_angstrom": {"Al": [[4.887, 2.3, 10.93], [11.036, 9.037, 0.152], [5.823, 7.337, 0.767], [7.287, 8.094, 7.781], [7.329, 0.377, 11.37], [3.77, 0.119, 11.534], [11.207, 5.593, 4.439], [7.665, 5.576, 5.788]], "Hf": [[0.141, 8.57, 2.905], [1.583, 11.317, 2.481], [10.315, 2.247, 9.628], [0.083, 5.874, 1.192]], "La": [[8.939, 7.072, 11.241], [8.322, 9.466, 2.212], [7.024, 4.847, 9.418], [5.298, 4.092, 2.504], [2.036, 9.759, 5.757], [9.945, 3.976, 6.858], [7.481, 1.508, 8.075], [0.335, 0.895, 7.042], [3.556, 1.46, 4.772], [6.003, 10.478, 5.998], [11.568, 2.484, 3.753], [7.794, 2.104, 4.335], [2.86, 8.802, 0.888], [5.081, 7.825, 3.773], [5.764, 9.45, 10.175], [0.559, 6.314, 9.779], [10.338, 0.303, 0.971], [3.71, 5.51, 10.793], [10.773, 7.768, 6.706], [8.624, 5.982, 2.966], [1.497, 9.648, 9.461], [9.683, 10.913, 5.449], [4.99, 3.889, 6.634], [3.699, 0.894, 8.253], [9.161, 3.508, 0.724], [1.679, 2.643, 0.203], [9.486, 10.13, 9.133]], "N": [[3.334, 11.534, 1.555], [11.216, 8.402, 10.154], [5.618, 8.882, 7.936], [2.518, 2.283, 6.796], [7.449, 3.754, 6.163], [10.96, 4.831, 2.718], [5.56, 0.711, 11.636], [11.314, 10.059, 6.706], [8.818, 3.442, 8.963], [10.049, 0.603, 8.555], [10.482, 7.667, 1.397], [3.18, 1.584, 10.551], [3.448, 5.26, 8.19], [9.47, 5.844, 5.233], [1.566, 4.975, 11.685], [6.424, 9.825, 3.726], [1.9, 9.494, 3.398], [0.504, 10.126, 1.017]], "O": [[7.251, 6.374, 7.337], [2.633, 7.65, 10.458], [7.676, 11.422, 1.238], [3.862, 8.059, 5.598], [1.335, 0.5, 4.416], [8.661, 1.533, 11.233], [10.551, 5.413, 11.4], [4.188, 3.802, 4.478], [1.926, 11.26, 7.938], [5.719, 2.892, 9.448], [7.63, 3.934, 2.621], [9.511, 9.955, 11.691], [7.436, 7.406, 1.445], [0.609, 1.295, 1.903], [5.685, 1.525, 3.36], [7.764, 5.017, 11.537], [5.727, 6.99, 10.812], [10.251, 1.83, 5.536], [6.673, 6.193, 4.425], [8.483, 9.064, 6.855], [1.385, 7.26, 1.847], [3.867, 11.213, 5.859], [4.719, 6.373, 1.722], [11.177, 2.216, 11.463], [3.545, 10.38, 10.6], [11.749, 7.298, 4.525], [5.406, 1.598, 6.782], [0.016, 2.972, 8.387], [0.312, 4.344, 5.35], [11.456, 5.763, 7.742], [9.606, 1.787, 2.637], [5.267, 9.026, 0.981], [1.748, 8.18, 7.712], [7.993, 8.192, 9.415], [10.32, 9.923, 3.385], [7.374, 11.241, 9.793], [7.753, 0.317, 6.051], [4.534, 3.608, 0.317]], "Y": [[5.584, 11.464, 2.139], [1.579, 4.221, 7.242], [3.789, 7.437, 7.656]]}}, "run_times": ["melt and quench on the learned potential PET-MAD-S 1.6, 6 runs (98 to 100 atoms): 4,532 to 5,282 s each on 4 vCPUs (Intel Xeon).", "r²SCAN+rVV10 relaxation in VASP, 6 runs (98 to 100 atoms): 816 to 1,922 s each on 16 vCPUs (AMD EPYC).", "r²SCAN response to a field in VASP, 4 runs (98 to 100 atoms): 2,264 to 3,148 s each on 16 vCPUs (AMD EPYC, Intel Xeon).", "r²SCAN+rVV10 force constants in VASP, 4 runs (98 to 100 atoms): 955 to 1,186 s each on 16 vCPUs (AMD EPYC, Intel Xeon).", "r²SCAN+rVV10 elastic constants in VASP, 6 runs (98 to 100 atoms): 1,388 to 4,573 s each on 16 vCPUs (AMD EPYC, Intel Xeon).", "HSE06 levels in VASP, 4 runs (98 to 100 atoms): 335 to 516 s each on 16 vCPUs (AMD EPYC, Intel Xeon).", "r²SCAN optical spectrum in VASP, 4 runs (98 to 100 atoms): 1,047 to 1,816 s each on 16 vCPUs (AMD EPYC, Intel Xeon)."]}